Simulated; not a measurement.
{"formula": "CsAgCdO2", "space_group": "Cmme", "property": "relaxed structure and formation energy", "method": {"name": "r²SCAN", "program": "dft", "known_error": "On oxides and halides in our tests, it missed measured formation enthalpies by 0.07 eV per atom and volumes by 1% on average. Its competing phases and elements may have used any of our builds. Put on one zero, their energies agreed within 0.13 meV per atom in nine of ten, but about one magnetic run in fifty ended in another state."}, "notes": ["A learned potential took the relaxation's first steps, and DFT finished it. No distortion of lower symmetry was looked for, except any that an order of spins or orbitals brings, so the crystal may be unstable against one.", "The hull is built from a list of measured and predicted phases of these elements, in the same method. Most of those were relaxed by a learned potential and then loosely by DFT, which in a few left the potential's cell as it was.", "In our tests the cohesive energies of 22 transition metals missed by 0.4 eV per atom on average, and a compound carries its elements' errors in proportion.", "The formation energy is relative to bcc Cs, fcc Ag, hcp Cd and O₂ molecules.", "Our list of phases has no other structure of this formula, so none was compared.", "r²SCAN puts Cu's and Ag's filled d levels too high, so such a compound's gap is typically 0.8 to 1.5 eV too narrow, and can close."], "structure": {"cell": {"a": 6.18, "b": 13.047, "c": 5.257}, "sites": [["Cs", "4g", 0, 0.25, 0.2557], ["Ag", "4c", 0, 0, 0], ["Cd", "4b", 0.25, 0, 0.5], ["O", "8m", 0, 0.0981, 0.6891]], "relaxed_in": "r²SCAN", "before_relaxation": {"source": "a calculated one from the Alexandria database", "space_group": "Cmme", "cell": {"a": 6.338, "b": 13.281, "c": 5.345}, "sites": [["Cs", "4g", 0, 0.25, 0.2632], ["Ag", "4c", 0, 0, 0], ["Cd", "4b", 0.25, 0, 0.5], ["O", "8m", 0, 0.0972, 0.6884]]}}, "values": {"formation_energy_eV_per_atom": -0.95, "energy_above_hull_meV_per_atom": 73, "cohesive_energy_eV_per_atom": 3.01, "band_gap_eV": 1.61, "gap_is_direct": false, "least_direct_gap_eV": 1.8, "density_g_per_cm3": 6.04, "volume_Å3_per_atom": 21.19, "magnetic_order": "none", "dimensions_of_bonding": 3, "is_polar": false, "nearest_neighbours_Å": {"Ag–O": 2.08, "Cd–O": 2.24, "Cs–O": 3.02}, "neighbours": {"Cs": "8 O (2 at 3.02, 2 at 3.58 and 4 at 3.68 Å, the nearest two 82° apart) and 2 Ag at 3.53 Å [distorted CsO₈ cube]", "Ag": "2 O at 2.08 Å (180° apart), 4 Cd at 3.05 Å and 2 Ag at 3.09 Å", "Cd": "4 O at 2.24 Å and 4 Ag at 3.05 Å", "O": "1 Ag at 2.08 Å, 2 Cd at 2.24 Å and 4 Cs (1 at 3.02, 1 at 3.58 and 2 at 3.68 Å)"}, "shortest_distances_of_other_pairs_Å": {"Cd–Cd": 3.09, "Cs–Cd": 3.83}, "lowest_mixture_of_other_formulas": [{"formula": "CsAgO", "space_group": "I4/mmm", "share_of_atoms": 0.6, "formation_energy_eV_per_atom": -0.867, "structure_is_from": "the Materials Project"}, {"formula": "CdO", "space_group": "Fm-3m", "share_of_atoms": 0.4, "formation_energy_eV_per_atom": -1.257, "structure_is_from": "the Materials Project"}], "energy_above_that_mixture_meV_per_atom": 73}, "notes_on_the_results": {"notes": ["Through its 4 O, Cd shares edges with 2 Cd. That count leaves out Cs and Ag.", "No moments survive from a start with parallel spins.", "The band gap is indirect, from the zone-boundary point k = (0, 0, 0.5) to Γ. The least direct gap lies at Γ. Here k is in the reciprocal axes of the conventional cell."]}, "run_times": {"relaxation_and_ground_state": ["The learned potential PET-MAD, first guess at the structure, which DFT may not use (10 atoms): 10 s on 4 vCPUs (Intel Xeon).", "r²SCAN single point, 2 runs (10 atoms): 20 s (48 k-points, spin-polarised) and 21 s (200 k-points) on 4 vCPUs (Intel Xeon).", "r²SCAN relaxation (10 atoms, 48 k-points, 5 steps): 21 s on 4 vCPUs (Intel Xeon).", "r²SCAN single point with band energies, 2 runs (10 atoms, 48 k-points): 9 s (bands at 8 k-points) and 23 s (bands at 64 k-points) on 4 vCPUs (Intel Xeon).", "Together these used 6.9 vCPU-minutes."]}}